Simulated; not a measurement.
{"formula": "CsCaMnCl5", "space_group": "C2/c", "property": "magnetic ordering temperature, exchange couplings and magnons", "method": {"name": "r²SCAN+U+rVV10 (U = 1.7 eV on Mn) fit to collinear orders' energies, with a classical Monte Carlo", "program": "The DFT code and UppASD 6.0.2", "known_error": "On oxides and fluorides with a U it was mostly too low, and came within a quarter of the measured ordering temperature for 7 of 9 in our first test but only 1 of 11 in a second, where it gave 0.1 to 2 times the measured one, and it was far too high for a ferromagnetic iodide."}, "notes": ["These values belong to the calculated collinear order, which may well not be the real one, and another order would have others.", "The couplings are from the energies of collinear orders, with the relaxed crystal held. 15 runs were made, in cells of up to 32 atoms. The k-meshes have 12 to 27 points.", "The model leaves out anisotropy, which can hold a collinear order against a small gain.", "The Curie–Weiss temperature is much rougher than an ordering temperature, and can have the wrong sign where couplings compete.", "A coupling's neighbours are the number of such pairs that an atom of its first site has, on average.", "With the same couplings, quantum spins S would have mean-field and Curie–Weiss temperatures (S + 1)/S times as large as these classical ones.", "With a U the couplings and magnons may still be too strong. Classical spins order too low, which can hide that in the temperature.", "The remaining notes are on the crystal's structure and ground state.", "In our tests on five chlorides and bromides, the gap in r²SCAN with a U was up to 1.5 eV too narrow.", "r²SCAN+U+rVV10 can choose the wrong magnetic order, or give one to a crystal that really has none."], "caution": "Some of these results are doubtful; see the notes after them.", "values": {"curie_temperature_K": null, "mean_field_temperature_K": null, "curie_weiss_temperature_K": -0.95, "model_keeps_the_order": false, "magnon_bandwidth_meV": null, "mean_spins_with_what_they_induce_μB": {"Mn": 5.0}, "chief_couplings": [{"pair": "Mn–Mn", "distance_Å": 5.49, "neighbours": 2, "J_meV": -0.02}, {"pair": "Mn–Mn", "distance_Å": 6.73, "neighbours": 2, "J_meV": 0.0}, {"pair": "Mn–Mn", "distance_Å": 7.65, "neighbours": 4, "J_meV": -0.04}, {"pair": "Mn–Mn", "distance_Å": 7.96, "neighbours": 2, "J_meV": -0.01}, {"pair": "Mn–Mn", "distance_Å": 9.05, "neighbours": 2, "J_meV": 0.0}, {"pair": "Mn–Mn", "distance_Å": 9.14, "neighbours": 2, "J_meV": -0.03}]}, "structure": {"cell": {"a": 9.048, "b": 12.349, "c": 9.78, "beta": 112.01}, "sites": [["Cs", "4e", 0, 0.3455, 0.25], ["Ca", "4a", 0, 0, 0], ["Mn", "4e", 0, 0.6874, 0.25], ["Cl", "4e", 0, 0.0755, 0.25], ["Cl", "8f", 0.1054, 0.2051, 0.6069], ["Cl", "8f", 0.1889, 0.4227, 0.9349]], "relaxed_in": "r²SCAN+U+rVV10 (U = 1.7 eV on Mn)", "starting_structure": "a calculated one from the Alexandria database"}, "ground_state": {"method": "r²SCAN+U+rVV10", "program": "dft", "energy_above_hull_meV_per_atom": 73, "magnetic_order": "ferromagnetic", "kind_of_order_is_decided_in_this_method": false}, "notes_on_the_results": {"notes": ["They are fitted to E = −Σ J e·e over pairs of unit vectors, so a positive J favours parallel spins. There are 6 couplings, out to 9.1 Å, which take in those of longer bonds. The fit misses the energies by 0.00 meV per spin, where those energies span 0.20 meV per spin. One of the orders lies 0.19 meV per spin below the calculated order.", "All of one atom's couplings add up to: Mn −0.25 meV.", "Cooled in UppASD, the model ends in a spiral with a period of about 14 Å, 0.20 meV per spin below this order. In that state the Mn–Mn pairs at 5.49 Å that are parallel in this order have a mean cosine of −0.55, and the Mn–Mn pairs at 7.65 Å that are parallel in this order have a mean cosine of −0.94.", "In a classical Monte Carlo (UppASD) the cooled state orders at 0.32 K, against 0.58 K in mean field. Since that state isn't the collinear order that was calculated, neither of its temperatures is given as a value.", "The remaining notes are on the crystal's structure and ground state.", "The magnetic order is undecided, since the lowest states are too close to rank with confidence.", "The gap depends on the order: in r²SCAN+U+rVV10 and on the same k-points, another state, with opposed spins and no net moment, has a gap that is 0.26 eV wider."]}, "run_times": {"this_property": ["r²SCAN+U+rVV10 single point, 15 runs (spin-polarised): from 12 s to 34 s (both of those: 32 atoms, 12 k-points) on 16 vCPUs, summing to 5.7 min.", "UppASD, classical Heisenberg Monte Carlo temperature scan with the model's ground state (2 spins and 14 couplings per cell, supercells of some thousands of spins): 22 s on 16 vCPUs (AMD EPYC).", "Together these used 97 vCPU-minutes."]}}